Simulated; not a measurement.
{"formula": "Bi3W2SbO12", "space_group": "P1", "property": "Seebeck coefficient against doping and temperature", "of": {"carriers": "electrons"}, "method": {"name": "Boltzmann equation at a constant relaxation time, on r²SCAN's bands with spin–orbit coupling", "program": "The DFT code and BoltzTraP2 26.3.1", "known_error": "In our only tests with gaps over 1 eV in r²SCAN, on three oxides and TiCoSb, whose gaps reach 2.2 eV, it fell short of all 14 measured coefficients, typically by a third. Our checks add no k-points between the lines that a note describes, so a value can occasionally be off by several times what they show, above all where many bands cross near an edge, as in a supercell."}, "notes": ["Each mass is that of one parabolic band with as many electrons and the same conductivity or Seebeck coefficient.", "While one sign of carrier conducts, the coefficient depends on how the relaxation time changes with energy, and not on its length. The second set of values has scattering in proportion to the density of states, which in doped crystals missed measurements by more, nearly always falling short, and sometimes had the wrong sign.", "The highest power factor is sought among the dopings of 10¹⁷ to 10²¹ per cm³ that give the coefficient the carriers' own sign, and leave the Fermi level within 0.5 eV of the gap.", "Doping only moves the Fermi level in the static crystal's bands, which is crude at 10²¹ per cm³. Phonon drag and polarons are left out, and whether the crystal can be so doped or so heated isn't calculated."], "caution": "Some of these results are doubtful; see the notes after them.", "structure": {"cell": {"a": 5.466, "b": 5.514, "c": 8.752, "alpha": 108.64, "beta": 89.99, "gamma": 90.58}, "sites": [["Bi", "1a", 0, 0, 0], ["Bi", "1a", 0.0536, 0.3608, 0.6887], ["Bi", "1a", 0.5027, 0.8547, 0.6869], ["W", "1a", 0.0215, 0.7261, 0.3414], ["W", "1a", 0.5266, 0.2282, 0.34], ["Sb", "1a", 0.5604, 0.4882, 0.9894], ["O", "1a", 0.1015, 0.9047, 0.556], ["O", "1a", 0.2456, 0.7313, 0.8326], ["O", "1a", 0.2402, 0.4771, 0.3058], ["O", "1a", 0.2977, 0.9818, 0.3031], ["O", "1a", 0.3091, 0.2354, 0.839], ["O", "1a", 0.4478, 0.402, 0.5556], ["O", "1a", 0.5907, 0.2005, 0.1239], ["O", "1a", 0.7489, 0.7153, 0.8455], ["O", "1a", 0.789, 0.0612, 0.3757], ["O", "1a", 0.753, 0.5637, 0.3808], ["O", "1a", 0.7968, 0.2287, 0.8515], ["O", "1a", 0.9534, 0.6885, 0.1253]], "relaxed_in": "r²SCAN", "starting_structure": "a calculated one from the Materials Project"}, "values": {"net_doping_per_cm3": [1e+18, 1e+19, 1e+20, 1e+21], "seebeck_coefficient_microvolt_per_K": {"300 K": [-537, -340, -152, -37], "600 K": [-616, -418, -225, -69], "900 K": [-663, -465, -269, -93]}, "seebeck_coefficient_with_scattering_by_density_of_states_microvolt_per_K": {"300 K": [-489, -294, -121, -35], "600 K": [-580, -383, -193, -63], "900 K": [-633, -435, -242, -82]}, "seebeck_coefficient_by_axis_microvolt_per_K": {"best conducting": {"300 K": [-541, -344, -158, -36], "600 K": [-622, -424, -230, -67], "900 K": [-666, -468, -272, -92]}, "second": {"300 K": [-536, -338, -147, -40], "600 K": [-610, -412, -218, -71], "900 K": [-658, -460, -265, -93]}, "third": {"300 K": [-465, -268, -83, -33], "600 K": [-548, -350, -162, -64], "900 K": [-612, -415, -226, -121]}}, "conductivity_over_relaxation_time_1e18_per_ohm_m_s": {"300 K": [0.028, 0.28, 2.7, 20], "600 K": [0.025, 0.25, 2.4, 19], "900 K": [0.022, 0.22, 2.2, 19]}, "conductivity_over_relaxation_time_by_axis_1e18_per_ohm_m_s": {"best conducting": {"300 K": [0.05, 0.5, 4.8, 38], "600 K": [0.045, 0.45, 4.4, 38], "900 K": [0.042, 0.42, 4.1, 37]}, "second": {"300 K": [0.033, 0.33, 3.1, 20], "600 K": [0.028, 0.28, 2.6, 20], "900 K": [0.025, 0.24, 2.4, 20]}, "third": {"300 K": [0.0021, 0.02, 0.13, 0.35], "600 K": [0.001, 0.01, 0.082, 0.36], "900 K": [0.00071, 0.007, 0.063, 0.39]}}, "undoped_seebeck_coefficient_microvolt_per_K": {"900 K": -895}, "undoped_seebeck_coefficient_with_scattering_by_density_of_states_microvolt_per_K": {"900 K": -1126}, "undoped_seebeck_coefficient_by_axis_microvolt_per_K": {"best conducting": {"900 K": -1098}, "second": {"900 K": -662}, "third": {"900 K": 177}}, "undoped_conductivity_over_relaxation_time_1e18_per_ohm_m_s": {"900 K": 3.4e-05}, "undoped_conductivity_over_relaxation_time_by_axis_1e18_per_ohm_m_s": {"best conducting": {"900 K": 5.9e-05}, "second": {"900 K": 4.2e-05}, "third": {"900 K": 2.1e-06}}, "undoped_carriers_of_each_sign_per_cm3": {"900 K": 1300000000000000.0}, "fermi_level_above_the_conduction_band_bottom_eV": {"300 K": [-0.1, -0.03, 0.04, 0.24], "600 K": [-0.25, -0.13, 0.0, 0.24], "900 K": [-0.42, -0.24, -0.05, 0.23]}, "conductivity_mass_in_electron_masses": {"300 K": [0.99, 1.0, 1.1, 1.4], "600 K": [1.1, 1.1, 1.2, 1.4], "900 K": [1.3, 1.3, 1.3, 1.5]}, "seebeck_mass_in_electron_masses": {"300 K": [1.4, 1.4, 1.3, 1.2], "600 K": [1.3, 1.3, 1.3, 1.2], "900 K": [1.2, 1.2, 1.2, 1.1]}, "highest_power_factor_over_relaxation_time_1e10_W_per_m_K2_s": {"300 K": 6.2, "600 K": 13, "900 K": 21}, "doping_at_that_power_factor_per_cm3": {"300 K": 9e+19, "600 K": 2e+20, "900 K": 4e+20}, "seebeck_coefficient_at_that_power_factor_microvolt_per_K": {"300 K": -164, "600 K": -159, "900 K": -161}, "gap_of_these_bands_eV": 2.0}, "ground_state": {"method": "r²SCAN", "program": "dft", "energy_above_hull_meV_per_atom": 8, "magnetic_order": "none"}, "notes_on_the_results": {"notes": ["The bands have a gap of 2.00 eV, against a gap of 2.09 eV without spin–orbit coupling.", "Within 0.3 eV of their bottom, the conduction bands have minima at a point near k = (0.17, 0.01, −0.5) (2 valleys, in one spin–orbit branch). Here k is in the reciprocal axes of the conventional cell. Valleys with a barrier of under 15 meV between them count as one. Where the coupling parts the spins, a valley that is named for a point may lie beside it. Where two bands cross, the interpolation can make the crossing look like a valley.", "The sums count the calculated bands' states within 1.2 eV of the band edges, with BoltzTraP2's limit on the Fermi function's argument (fd._FD_XMAX) set to 60. For the second set, our script finds the mean squared velocity at each energy in bins of 0.005 meV, on up to eight randomly shifted k-meshes.", "BoltzTraP2 interpolated the bands from 921 k-points that symmetry leaves distinct, and misses further points near the edges by about 1 meV. The crystal's lattice planes lie up to 8.3 Å apart, so each k-point near a band edge was put on a line of 16 across the zone, at right angles to those planes. As a check, the sums were repeated with lines of half as many, and with a Fourier series that is smoother from one line to the next, each time with other random shifts. That changes the given tables of Seebeck coefficients and conductivities by 2% or less, with a coefficient's size taken as at least 86 μV/K and at most 500.", "The undoped values hang on the gap, and the coefficient above all on the assumption that electrons and holes have the same relaxation time. At 900 K they hold only for a perfect crystal, since a real one's defects can outnumber so few carriers. At 300 and 600 K so few carriers cross the gap that they aren't given.", "The values without an axis are for grains of all orientations side by side. In so low a symmetry the axes are the conductivity's principal ones, which are found anew at each doping and temperature. It can conduct under 5% as well along the third as it does at best, so the coefficient there is of little use.", "The remaining notes are on the crystal's structure and ground state.", "Without spin–orbit coupling, a wide gap in r²SCAN of an oxide of Bi is typically within about 10% of the measured edge of absorption."]}, "run_times": {"this_property": ["r²SCAN+SOC single point with band energies, 3 runs (18 atoms, 36 k-points): from 43 s (bands at 27 k-points) to 1.9 min (bands at 221 k-points) on 16 vCPUs, summing to 3.7 min.", "r²SCAN+SOC single point with band energies, 3 runs (18 atoms, 36 k-points): from 5.2 min (bands at 207 k-points) to 7.4 min (bands at 206 k-points) on 16 vCPUs (Intel Xeon), summing to 18 min.", "BoltzTraP2, band interpolation and Boltzmann transport, 3 runs (18 atoms, 16 bands): from 31 s to 41 s (both of those: 921 irreducible k-points) on 4 vCPUs (AMD EPYC), summing to 1.8 min.", "BoltzTraP2, band interpolation and search for valleys (18 atoms, 16 bands, 307 irreducible k-points): 4 s on 4 vCPUs (Intel Xeon).", "Together these used 6.0 vCPU-hours."]}}